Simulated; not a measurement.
{"formula": "WNi5Zn4", "space_group": "P4/mmm", "property": "orbital make-up of the electronic states", "method": {"name": "r²SCAN, with Löwdin's projections of the states", "program": "our DFT code", "known_error": "In our tests on 61 crystals, our DFT code and VASP agreed within 0.05 eV on a centre and 1 point on a share nine times in ten, but another choice of orbitals often changes a share by 10 to 60% of itself, and typically moves a centre by 0.1 eV, or by 0.3 for an early metal's d and 0.7 for a metal's p."}, "notes": ["Our DFT code projects the states on free atoms' orbitals, made orthogonal by Löwdin's method, and our own script averages over energy, so counts and shares are approximate.", "A shell's centre is the mean energy of the middle 80% of its filled states, over all its element's atoms, and its marks are the means around their 10% and 90% points. Its count includes its share of the bonds, so a formally empty shell has one too.", "In our tests against measurement (in arXiv:1505.05245 and arXiv:2007.11150), r²SCAN put the d states of Zn and Cd 1.6 to 3.2 eV too high.", "Energies are from the Fermi level, and states are counted down to −12 eV, or −17 for W 5d and Zn 3d. A shell may have gaps between its marks, so its centre is a mean and needn't be a level. Weight in a distant band can pull a mark far out, and the centre too.", "Densities of states are of both spins, and are converged to about 5%, except beside narrow peaks and in dips. Those at the Fermi level are averaged over about 0.1 eV, so beside a steep edge they take in its tail.", "The rest of the states lies in shells that aren't named, such as most elements' outer s, or in no orbital, as between the atoms. Most metals' empty p shells aren't projected on, so their neighbours' counts and shares take in part of that weight.", "These states are calculated without spin–orbit coupling, which would split W 5d."], "values": {"filled_shells": {"W 5d": {"electrons_per_atom": 5.1, "centre_eV": -3.2, "lower_mark_eV": -5.4, "upper_mark_eV": -0.7}, "Ni 3d": {"electrons_per_atom": 9.0, "centre_eV": -1.9, "lower_mark_eV": -3.6, "upper_mark_eV": -0.9}, "Zn 3d": {"electrons_per_atom": 10.0, "centre_eV": -7.44, "lower_mark_eV": -8.0, "upper_mark_eV": -6.8}}, "states_at_the_fermi_level_per_eV_per_atom": 0.4, "mean_states_per_eV_per_atom_in_ranges_from_the_fermi_level": {"−1.5 to 0 eV": 1.29, "−0.3 to 0 eV": 0.48, "0 to 0.3 eV": 0.36, "0 to 1.5 eV": 0.41}, "shares_at_the_fermi_level_percent": {"Ni 3d": 53, "W 5d": 20, "Zn 3d": 1, "the rest": 26}, "states_at_the_fermi_level_per_eV_per_atom_of_its_element": {"W 5d": 0.79, "Ni 3d": 0.42, "Zn 3d": 0.011}}, "structure": {"cell": {"a": 2.669, "c": 16.659}, "sites": [["W", "1a", 0, 0, 0], ["Ni", "1d", 0.5, 0.5, 0.5], ["Ni", "2h", 0.5, 0.5, 0.1091], ["Ni", "2h", 0.5, 0.5, 0.3053], ["Zn", "2g", 0, 0, 0.2085], ["Zn", "2g", 0, 0, 0.4029]], "relaxed_in": "r²SCAN", "starting_structure": "a calculated one from the Alexandria database"}, "ground_state": {"method": "r²SCAN", "program": "our DFT code", "energy_above_hull_meV_per_atom": 23, "magnetic_order": "none"}, "notes_on_the_results": {"notes": ["Within 1.5 eV of the Fermi level the density of states, per eV and atom and averaged over about 0.1 eV, is highest (2.56) at −1.20 eV. It stays above half of that from −2.53 to −0.88 eV, which reaches beyond those 1.5 eV. Within 1.5 eV of the Fermi level it is lowest (0.30) at the upper end of that range."]}, "run_times": {"this_property": ["Our DFT code, r²SCAN single point with density of states (10 atoms, 507 k-points, 2,304-point k-mesh for the density of states): 22 s on 16 vCPUs (AMD EPYC)."]}}